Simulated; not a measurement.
{"formula": "B2AsP", "space_group": "P-4m2", "property": "orbital make-up of the electronic states", "method": {"name": "r²SCAN, with Löwdin's projections of the states", "program": "our DFT code", "known_error": "In our tests on 61 crystals, our DFT code and VASP agreed within 0.05 eV on a centre and 1 point on a share nine times in ten, but another choice of orbitals often changes a share by 10 to 60% of itself, and typically moves a centre by 0.1 eV, or by 0.3 for an early metal's d and 0.7 for a metal's p."}, "notes": ["Our DFT code projects the states on free atoms' orbitals, made orthogonal by Löwdin's method, and our own script averages over energy, so counts and shares are approximate.", "A shell's centre is the mean energy of the middle 80% of its filled states, over all its element's atoms, and its marks are the means around their 10% and 90% points. Its count includes its share of the bonds, so a formally empty shell has one too.", "Energies are from the valence-band top, and states are counted down to −17 eV. A shell may have gaps between its marks, so its centre is a mean and needn't be a level. Weight in a distant band can pull a mark far out, and the centre too.", "The shares of the highest filled and the lowest empty state are means over any states that are degenerate with them. Those within 0.3 eV can differ, since a flatter band nearby can outweigh that state.", "The remaining notes are on the crystal's structure and ground state.", "The gap in r²SCAN is typically 20 to 30% too narrow, by our tests."], "caution": "Some of these results are doubtful; see the notes after them.", "structure": {"cell": {"a": 3.293, "c": 4.661}, "sites": [["B", "2g", 0, 0.5, 0.2624], ["As", "1a", 0, 0, 0], ["P", "1c", 0.5, 0.5, 0.5]], "relaxed_in": "r²SCAN", "starting_structure": "a calculated one from the Alexandria database"}, "values": {"filled_shells": {"B 2p": {"electrons_per_atom": 2.7, "centre_eV": null, "lower_mark_eV": null, "upper_mark_eV": -1.8}, "As 4s": {"electrons_per_atom": 1.3, "centre_eV": -12.32, "lower_mark_eV": -14.9, "upper_mark_eV": -6.6}, "As 4p": {"electrons_per_atom": 3.1, "centre_eV": -4.82, "lower_mark_eV": -9.5, "upper_mark_eV": -1.8}, "P 3p": {"electrons_per_atom": 3.2, "centre_eV": -5.27, "lower_mark_eV": -9.4, "upper_mark_eV": -2.3}}, "shares_within_0.3_eV_of_the_valence_band_top_percent": {"B 2p": 54, "As 4p": 26, "P 3p": 17, "the rest": 3}, "shares_within_0.3_eV_of_the_conduction_band_bottom_percent": {"B 2p": 30, "P 3p": 13, "As 4s": 11, "As 4p": 10, "the rest": 36}, "shares_of_the_highest_filled_state_percent": {"B 2p": 55, "As 4p": 26, "P 3p": 16, "the rest": 3}, "shares_of_the_lowest_empty_state_percent": {"B 2p": 25, "P 3p": 23, "As 4s": 8, "As 4p": 5, "the rest": 40}}, "ground_state": {"method": "r²SCAN", "program": "our DFT code", "energy_above_hull_meV_per_atom": 29, "magnetic_order": "none"}, "notes_on_the_results": {"notes": ["Part of B 2p lies far down, among the s bands, which pull its lower mark down to −12.5 eV, and can pull its centre too, which comes out at −5.21 eV, so neither is given as a value.", "The rest of the states lies in shells that aren't named, such as most elements' outer s, or in no orbital, as between the atoms. At the lowest empty state it is so large that the named shells are a poor description."]}, "run_times": {"this_property": ["Our DFT code, r²SCAN single point with density of states (4 atoms, 384 k-points, 3,468-point k-mesh for the density of states): 14 s on 4 vCPUs (AMD EPYC)."]}}